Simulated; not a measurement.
{"formula": "CuMn2(PO4)2", "space_group": "P-1", "property": "magnetic ordering temperature, exchange couplings and magnons", "method": {"name": "r²SCAN+U (U = 1.7 eV on Mn) fit to collinear orders' energies, with a classical Monte Carlo", "program": "The DFT code and UppASD 6.0.2", "known_error": "On oxides and fluorides with a U it was mostly too low, and came within a quarter of the measured ordering temperature for 7 of 9 in our first test but only 1 of 11 in a second, where it gave 0.1 to 2 times the measured one, and it was far too high for a ferromagnetic iodide."}, "notes": ["The couplings are from the energies of collinear orders, with the relaxed crystal held. 47 runs were made, in cells of up to 26 atoms. The k-meshes have 32 to 75 points.", "In a ferrimagnet the Curie–Weiss temperature describes only the susceptibility far above the transition, and says little about the transition itself.", "This fit gave KCuF₃ five times its measured temperature, so with spins on Cu its temperatures may be far too high.", "The Curie–Weiss temperature is much rougher than an ordering temperature, and can have the wrong sign where couplings compete.", "A coupling's neighbours are the number of such pairs that an atom of its first site has, on average.", "With a U the couplings and magnons may still be too strong. Classical spins order too low, which can hide that in the temperature.", "The remaining notes are on the crystal's structure and ground state.", "r²SCAN+U can choose the wrong magnetic order, or give one to a crystal that really has none."], "caution": "The crystal's structure or ground state is in some doubt; see the notes after the results.", "structure": {"cell": {"a": 4.818, "b": 5.439, "c": 6.585, "alpha": 72.63, "beta": 86.68, "gamma": 69.2}, "sites": [["Cu", "1a", 0, 0, 0], ["Mn", "2i", 0.2891, 0.2633, 0.3064], ["P", "2i", 0.3663, 0.3369, 0.7805], ["O", "2i", 0.1721, 0.6328, 0.6696], ["O", "2i", 0.235, 0.2222, -0.0057], ["O", "2i", 0.3217, 0.6637, 0.1668], ["O", "2i", 0.3936, 0.1478, 0.6409]], "relaxed_in": "r²SCAN+U (U = 1.7 eV on Mn)", "starting_structure": "a calculated one from the Open Quantum Materials Database"}, "values": {"curie_temperature_K": 59, "mean_field_temperature_K": 116, "curie_weiss_temperature_K": -50, "model_keeps_the_order": true, "magnon_bandwidth_meV": 92, "spin_wave_stiffness_meV_Å2": 14, "exchange_stiffness_pJ_per_m": 0.33, "mean_spins_with_what_they_induce_μB": {"Cu": 1.0, "Mn": 5.0}, "chief_couplings": [{"pair": "Mn–Mn", "distance_Å": 3.31, "neighbours": 1, "spins": "parallel", "J_meV": 1.66}, {"pair": "Mn–Mn", "distance_Å": 4.35, "neighbours": 1, "spins": "parallel", "J_meV": -0.07}, {"pair": "Mn–Mn", "distance_Å": 4.55, "neighbours": 1, "spins": "parallel", "J_meV": -0.25}, {"pair": "Mn–Mn", "distance_Å": 4.82, "neighbours": 2, "spins": "parallel", "J_meV": -1.18}, {"pair": "Mn–Mn", "distance_Å": 4.86, "neighbours": 1, "spins": "parallel", "J_meV": -0.22}, {"pair": "Mn–Mn", "distance_Å": 5.05, "neighbours": 1, "spins": "parallel", "J_meV": -0.6}, {"pair": "Mn–Mn", "distance_Å": 5.44, "neighbours": 2, "spins": "parallel", "J_meV": -0.16}, {"pair": "Mn–Mn", "distance_Å": 5.52, "neighbours": 1, "spins": "parallel", "J_meV": -0.66}, {"pair": "Mn–Mn", "distance_Å": 5.85, "neighbours": 2, "spins": "parallel", "J_meV": -0.23}, {"pair": "Mn–Mn", "distance_Å": 6.58, "neighbours": 2, "spins": "parallel", "J_meV": -0.21}, {"pair": "Mn–Mn", "distance_Å": 6.79, "neighbours": 1, "spins": "parallel", "J_meV": -0.39}, {"pair": "Cu–Mn", "distance_Å": 3.4, "neighbours": 2, "spins": "opposed", "J_meV": -7.7}, {"pair": "Cu–Mn", "distance_Å": 3.69, "neighbours": 2, "spins": "opposed", "J_meV": -7.97}, {"pair": "Cu–Mn", "distance_Å": 3.91, "neighbours": 2, "spins": "opposed", "J_meV": -0.07}, {"pair": "Cu–Mn", "distance_Å": 4.65, "neighbours": 2, "spins": "opposed", "J_meV": -0.31}, {"pair": "Cu–Mn", "distance_Å": 5.39, "neighbours": 2, "spins": "opposed", "J_meV": -0.14}, {"pair": "Cu–Mn", "distance_Å": 6.0, "neighbours": 2, "spins": "opposed", "J_meV": -6.35}, {"pair": "Cu–Cu", "distance_Å": 4.82, "neighbours": 2, "spins": "parallel", "J_meV": 0.62}, {"pair": "Cu–Cu", "distance_Å": 5.44, "neighbours": 2, "spins": "parallel", "J_meV": -0.4}, {"pair": "Cu–Cu", "distance_Å": 5.85, "neighbours": 2, "spins": "parallel", "J_meV": -0.22}]}, "ground_state": {"method": "r²SCAN+U", "program": "dft", "energy_above_hull_meV_per_atom": 0, "magnetic_order": "ferrimagnetic"}, "notes_on_the_results": {"notes": ["They are fitted to E = −Σ J e·e over pairs of unit vectors, so a positive J favours parallel spins. There are 26 couplings, out to 7.2 Å, which take in those of longer bonds. Of the couplings, 6 are too small to tell from none, and taken as none. The fit has no separate term for 2 bonds within that reach. The fit misses the energies by 0.06 meV per spin, where those energies span 30 meV per spin.", "All of one atom's couplings add up to: Cu +45.1, Mn +18.4 meV. In such a sum each counts as positive where it favours this order. In the model, parallel spins lie 30 meV per spin above this order, with the structure held.", "In the model this order is stable against every small turn, so no spiral, canting or other order lies lower.", "The magnons are from linear spin-wave theory without anisotropy. Their stiffness is the geometric mean of three principal values that run from 1.6 to 98 meV Å².", "With the same couplings, quantum spins that all had one S would have mean-field and Curie–Weiss temperatures (S + 1)/S times as large as these classical ones. But the model's moments differ in size, and if the real spins do too, no such factor holds.", "The remaining notes are on the crystal's structure and ground state.", "The crystal has moments on Cu, which has no U, and in our tests on such compounds the gap in r²SCAN+U was typically a third of HSE06's."]}, "run_times": {"this_property": ["r²SCAN+U single point, 3 runs (13 atoms, 75 k-points, spin-polarised): 15 to 25 s each on 4 vCPUs (AMD EPYC), summing to 57 s.", "r²SCAN+U single point, 44 runs (26 atoms, spin-polarised): from 8 s (32 k-points) to 30 s (36 k-points) on 16 vCPUs (AMD EPYC), summing to 9.8 min.", "UppASD, classical Heisenberg Monte Carlo temperature scan with the model's ground state and spin waves (3 spins and 30 couplings per cell, supercells of some thousands of spins): 19 s on 16 vCPUs (Intel Xeon).", "Together these used 2.8 vCPU-hours."]}}